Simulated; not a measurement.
{"formula": "SrMn(PO4)2", "space_group": "P-3", "property": "relaxed structure and formation energy", "method": {"name": "r²SCAN+U (U = 1.7 eV on Mn)", "program": "dft", "known_error": "On oxides and halides with a U in our tests, it missed measured formation enthalpies by 0.03 eV per atom and volumes by 1% on average. Its competing phases and elements may have used one too. Put on one zero, their energies agreed within 0.13 meV per atom in nine of ten, but about one magnetic run in fifty ended in another state."}, "notes": ["A learned potential took the relaxation's first steps, and DFT finished it. No distortion of lower symmetry was looked for, except any that an order of spins or orbitals brings, so the crystal may be unstable against one.", "The hull is built from a list of measured and predicted phases of these elements, in the same method. Most of those were relaxed by a learned potential and then loosely by DFT, which in a few left the potential's cell as it was.", "The energies of the metals with a U, and of O₂, F₂ and Cl₂, each have a shift that is fitted to measured formation enthalpies.", "A label such as O1 counts that element's sites, in the structure's order.", "The formation energy is relative to fcc Sr (ferromagnetic in r²SCAN, unlike the real metal; the moments lower that metal by about 8 meV per Sr atom), Mn's fitted energy, black P (measured enthalpies usually start from red P or else from white P, which lies higher) and O₂'s fitted energy.", "In our tests on oxides, the gap in r²SCAN with a U missed measured ones by 0.5 eV on average, and was about as often too wide as too narrow.", "r²SCAN+U can choose the wrong magnetic order, or give one to a crystal that really has none."], "caution": "Some of these results are doubtful; see the notes after them.", "structure": {"cell": {"a": 4.75, "c": 7.247}, "sites": [["Sr", "1a", 0, 0, 0], ["Mn", "1b", 0, 0, 0.5], ["P", "2d", "1/3", "2/3", 0.2756], ["O", "2d", "1/3", "2/3", 0.067], ["O", "6g", 0.0504, 0.3358, 0.3415]], "relaxed_in": "r²SCAN+U (U = 1.7 eV on Mn)", "before_relaxation": {"source": "a calculated one from the Alexandria database", "space_group": "P-3", "cell": {"a": 4.843, "c": 7.35}, "sites": [["Sr", "1a", 0, 0, 0], ["Mn", "1b", 0, 0, 0.5], ["P", "2d", "1/3", "2/3", 0.2748], ["O", "2d", "1/3", "2/3", 0.0669], ["O", "6g", 0.0564, 0.3368, 0.3388]]}}, "values": {"formation_energy_eV_per_atom": -2.602, "energy_above_hull_meV_per_atom": 16, "band_gap_eV": 2.36, "gap_is_direct": false, "least_direct_gap_eV": 2.42, "density_g_per_cm3": 3.9, "volume_Å3_per_atom": 11.8, "magnetic_order": "ferromagnetic", "kind_of_order_is_decided_in_this_method": false, "net_moment_μB_per_formula_unit": 3.0, "dimensions_of_bonding": 3, "is_polar": false, "nearest_neighbours_Å": {"P–O": 1.51, "Mn–O": 1.88, "Sr–O": 2.78}, "neighbours": {"Sr": "12 O (6 at 2.78 and 6 at 2.89 Å) [distorted SrO₁₂ cuboctahedron]", "Mn": "6 O at 1.88 Å [MnO₆ octahedron, angles 87 to 93°]", "P": "4 O (1 at 1.51 and 3 at 1.55 Å)", "O1": "1 P at 1.51 Å and 3 Sr at 2.78 Å", "O2": "1 P at 1.55 Å, 1 Mn at 1.88 Å (P–O–Mn 137°) and 1 Sr at 2.89 Å"}, "shortest_distances_of_other_pairs_Å": {"Sr–Mn": 3.62}, "lowest_mixture_of_other_formulas": [{"formula": "Sr2Mn(PO4)(P2O7)", "space_group": "P2_1/c", "share_of_atoms": 0.708, "formation_energy_eV_per_atom": -2.85, "structure_is_from": "the Materials Project"}, {"formula": "MnPO4", "space_group": "P2_1/c", "share_of_atoms": 0.25, "formation_energy_eV_per_atom": -2.34, "structure_is_by_analogy": true}, {"formula": "O2", "share_of_atoms": 0.042}], "energy_above_that_mixture_meV_per_atom": 2}, "notes_on_the_results": {"notes": ["Through its 12 O, Sr shares faces with 2 Mn, and edges with 6 Sr and 6 P. Through its 6 O, Mn shares faces with 2 Sr, and corners with 6 P. Through its 4 O, P shares edges with 3 Sr, and corners with 3 Mn.", "The crystal lies 16 meV per atom above another structure of this formula, one from OQMD in space group C2/m. That structure has a formation energy of −2.618 eV per atom and 12.3 Å³ per atom, and is listed with 12 atoms in its primitive cell. On its own mesh of k-points, that structure's gap is 1.8 eV in r²SCAN+U (a full calculation may find another magnetic order, and a gap that differs by about 1 eV).", "The magnetic order is undecided, since the lowest states are too close to rank with confidence.", "Occupations of the d shells' natural orbitals, out of 1 for each spin, with U = 1.7 eV on Mn: Mn, majority 0.99 × 3, 0.46 × 2 and minority 0.31 × 2, 0.14, 0.11 × 2.", "The band gap is indirect, from a point near k = (0.33, 0.33, 0.25) to a point near k = (0.14, 0.14, 0.5). Both edges of the gap belong to the majority spin. The least direct gap within one spin lies at a point near k = (0.25, 0.32, 0.19). Here k is in the reciprocal axes of the conventional cell."]}, "run_times": {"relaxation_and_ground_state": ["The learned potential PET-OMat, first guess at the structure, which DFT may not use (12 atoms): 14 s on 4 vCPUs (AMD EPYC).", "r²SCAN+U single point, 7 runs: from 8 s (12 atoms, 81 k-points, light settings) to 14 s (24 atoms, 50 k-points, spin-polarised, light settings) on 4 vCPUs (AMD EPYC), summing to 78 s.", "r²SCAN+U single point, 5 runs (spin-polarised): from 10 s (24 atoms, 48 k-points, light settings) to 23 s (48 atoms, 36 k-points, light settings) on 16 vCPUs (AMD EPYC), summing to 65 s.", "r²SCAN+U relaxation (12 atoms, 72 k-points, spin-polarised, 7 steps): 9 s on 16 vCPUs (AMD EPYC).", "r²SCAN+U single point with band energies, 3 runs (12 atoms, 294 k-points, spin-polarised): from 8 s (bands at 37 k-points) to 17 s (bands at 91 k-points) on 16 vCPUs, summing to 34 s.", "Together these used 35 vCPU-minutes."]}}